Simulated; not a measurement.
{"formula": "CuAs2O6", "space_group": "C2/c", "property": "Bader charges", "method": {"name": "r²SCAN+U (U = 3 eV on Cu), with Bader's analysis of the density", "program": "our DFT code", "known_error": "In our tests on over 100 crystals, our DFT code's and VASP's mean charges of an element differed by 0.01 e in the median, and by about 0.3 e at most, in perchlorates, where our DFT code's match a calculation with all the electrons."}, "notes": ["A Bader charge is not an oxidation state: in a salt it's usually smaller, and in an alloy it also counts how the atoms share the space.", "Our own script averages the atoms' charges, and gives any maximum of the density on a bond between two like atoms of a non-metal or metalloid to those atoms.", "The remaining notes are on the crystal's structure and ground state.", "In our tests on ten oxides and oxychlorides of divalent Cu, the gap in r²SCAN with a U missed measured ones by 0.4 eV on average, and was from 1.0 too narrow to 0.4 too wide.", "r²SCAN+U can choose the wrong magnetic order, or give one to a crystal that really has none."], "caution": "The crystal's structure or ground state is in some doubt; see the notes after the results.", "values": {"mean_charges_e": {"Cu": 1.38, "As": 2.86, "O": -1.18}, "mean_basin_volumes_Å3": {"Cu": 9.1, "As": 7.5, "O": 14.9}}, "structure": {"cell": {"a": 10.379, "b": 8.989, "c": 5.271, "beta": 111.04}, "sites": [["Cu", "4e", 0, 0.1021, 0.25], ["As", "8f", 0.2182, 0.4011, 0.2535], ["O", "8f", 0.1105, 0.0798, 0.633], ["O", "8f", 0.1441, 0.4969, 0.4551], ["O", "8f", 0.1558, 0.2323, 0.1981]], "relaxed_in": "r²SCAN+U (U = 3 eV on Cu)", "starting_structure": "a calculated one from the Alexandria database"}, "ground_state": {"method": "r²SCAN+U", "program": "our DFT code", "energy_above_hull_meV_per_atom": 30, "magnetic_order": "antiferromagnetic"}, "notes_on_the_results": {"notes": ["The remaining notes are on the crystal's structure and ground state.", "The crystal lies 30 meV per atom above another structure of this formula, one from Alexandria in space group C2/m."]}, "run_times": {"this_property": ["Our DFT code, r²SCAN+U single point with Bader charges (18 atoms, 175 k-points, spin-polarised): 46 s on 16 vCPUs (AMD EPYC)."]}}